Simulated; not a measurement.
{"formula": "MgSe2O7", "space_group": "P-1", "property": "relaxed structure and formation energy", "method": {"name": "r²SCAN", "program": "dft", "known_error": "On oxides and halides in our tests, it missed measured formation enthalpies by 0.07 eV per atom and volumes by 1% on average. Its competing phases and elements may have used any of our builds. Put on one zero, their energies agreed within 0.13 meV per atom in nine of ten, but about one magnetic run in fifty ended in another state."}, "notes": ["The hull is built from a list of measured and predicted phases of these elements, in the same method. Most of those were relaxed by a learned potential and then loosely by DFT, which in a few left the potential's cell as it was.", "A label such as Mg1 counts that element's sites, in the structure's order.", "The formation energy is relative to hcp Mg, trigonal Se and O₂ molecules.", "Our list of phases has no other structure of this formula, so none was compared.", "The gap in r²SCAN is typically 20 to 30% too narrow, by our tests."], "structure": {"cell": {"a": 5.083, "b": 7.371, "c": 8.407, "alpha": 92.03, "beta": 93.56, "gamma": 106.75}, "sites": [["Mg", "1a", 0, 0, 0], ["Mg", "1h", 0.5, 0.5, 0.5], ["Se", "2i", 0.0346, 0.6481, 0.2687], ["Se", "2i", 0.3753, 0.7555, 0.8112], ["O", "2i", 0.1179, 0.8316, 0.1636], ["O", "2i", 0.1318, 0.3302, 0.5775], ["O", "2i", 0.1567, 0.876, 0.8171], ["O", "2i", 0.2, 0.5211, 0.8691], ["O", "2i", 0.2925, 0.5649, 0.3031], ["O", "2i", 0.3801, 0.193, 0.0484], ["O", "2i", 0.4604, 0.7313, 0.6313]], "relaxed_in": "r²SCAN", "before_relaxation": {"source": "a guess, made by putting other elements into another crystal's structure, and relaxing or resizing it with learned potentials", "space_group": "P-1", "cell": {"a": 5.088, "b": 7.274, "c": 8.521, "alpha": 92.26, "beta": 94.12, "gamma": 105.73}, "sites": [["Mg", "1a", 0, 0, 0], ["Mg", "1h", 0.5, 0.5, 0.5], ["Se", "2i", 0.0214, 0.6502, 0.2684], ["Se", "2i", 0.3763, 0.7548, 0.8126], ["O", "2i", 0.1219, 0.8294, 0.161], ["O", "2i", 0.1521, 0.3155, 0.5866], ["O", "2i", 0.1544, 0.8761, 0.8196], ["O", "2i", 0.2121, 0.5186, 0.8697], ["O", "2i", 0.2656, 0.5528, 0.3114], ["O", "2i", 0.3763, 0.1913, 0.0499], ["O", "2i", 0.4514, 0.7296, 0.6329]]}}, "values": {"formation_energy_eV_per_atom": -1.137, "energy_above_hull_meV_per_atom": 17, "cohesive_energy_eV_per_atom": 3.8, "band_gap_eV": 3.96, "gap_is_direct": true, "least_direct_gap_eV": 3.96, "density_g_per_cm3": 3.25, "volume_Å3_per_atom": 15.03, "magnetic_order": "none", "dimensions_of_bonding": 3, "is_polar": false, "nearest_neighbours_Å": {"Se–O": 1.61, "Mg–O": 2.05}, "neighbours": {"Mg1 and Mg2": "6 O at 2.05 to 2.09 Å [MgO₆ octahedron]", "Se1 and Se2": "4 O at 1.61 to 1.80 Å", "O1, O2, O3, O5, O6 and O7": "1 Se at 1.61 to 1.62 Å and 1 Mg at 2.05 to 2.09 Å", "O4": "2 Se at 1.79 and 1.80 Å (121° apart)"}, "lowest_mixture_of_other_formulas": [{"formula": "MgSeO4", "space_group": "Cmcm", "share_of_atoms": 0.6, "formation_energy_eV_per_atom": -1.567, "structure_is_from": "the Materials Project"}, {"formula": "SeO2", "space_group": "P4_2/mbc", "share_of_atoms": 0.3, "formation_energy_eV_per_atom": -0.705, "structure_is_from": "the Materials Project"}, {"formula": "O2", "space_group": "C2/m", "share_of_atoms": 0.1, "formation_energy_eV_per_atom": -0.028, "structure_is_from": "the Materials Project"}], "energy_above_that_mixture_meV_per_atom": 17}, "notes_on_the_results": {"notes": ["DFT reaches this structure both by itself and after a learned potential has taken the relaxation's first steps. No distortion of lower symmetry was looked for, except any that an order of spins or orbitals brings, so the crystal may be unstable against one.", "Through its 6 O, each Mg shares corners with 6 Se. Through its 4 O, each Se shares corners with 3 Mg and 1 Se (Se–O–Se 121°).", "No moments survive from a start with parallel spins.", "The band gap is direct, at Γ."]}, "run_times": {"relaxation_and_ground_state": ["The learned potential PET-MAD, first guess at the structure, which DFT may not use (20 atoms): 21 s on 4 vCPUs (Intel Xeon).", "r²SCAN single point, 3 runs (20 atoms): from 8 s (36 k-points, spin-polarised) to 14 s (150 k-points) on 16 vCPUs (AMD EPYC), summing to 33 s.", "r²SCAN relaxation, 2 runs (20 atoms): 14 s (24 k-points, 7 steps) and 15 s (36 k-points, 6 steps) on 16 vCPUs (AMD EPYC).", "r²SCAN single point with band energies (20 atoms, 36 k-points, bands at 128 k-points): 15 s on 16 vCPUs (AMD EPYC).", "r²SCAN single point with band energies (20 atoms, 36 k-points, bands at 7 k-points): 17 s on 4 vCPUs (AMD EPYC).", "Together these used 23 vCPU-minutes."]}}